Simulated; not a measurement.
{"guest": "Sb", "face": "CsCl-type RuSi(110)", "about": "Sb in place of Ru, from the face inwards. That bears on whether it gathers at the face of a growing film of RuSi, or is buried in it. The face was cut from the crystal with a = 2.93 Å, with Ru and Si outermost.", "method": "Plane-wave PAW DFT in VASP 6.6.1, with its usual datasets at 450 eV. rev-vdW-DF2 made the structures, from the proposals of the learned potential PET-MAD. RPBE, BEEF-vdW and r²SCAN+rVV10 are single points on those, with all lengths scaled to each one's own lattice. The face is an ideal one, in a small cell with no other defect, and energies are electronic unless they say otherwise. The slab is Ru36Si36, 10.4 Å thick with its lowest 24 atoms held, in a cell of 0.73 nm² by 23.9 Å. Its k-mesh is 3×3 for structures and 4×4 shifted for energies, which are extrapolated from a Gaussian smearing of 0.2 eV, and have a dipole correction. The slab's runs have no spin, and each state was tested for a magnet from one start in rev-vdW-DF2. Against rev-vdW-DF2's, lengths are +0.6% in RPBE, +0.3% in BEEF-vdW, -0.6% in r²SCAN+rVV10. The guest is counted from SbH3 less 3/2 H2, in the gas, and the atom that it replaces from solid Ru, which needn't be in equilibrium with this compound.", "search": "One Ru atom was replaced in each of 3 of its planes. At each site, PET-MAD relaxed 32 starts up to 1.5 Å off the site, and DFT the lowest one or two that stayed within 2.4 Å of it and left the other atoms on theirs. Any structure in which whole planes of the film had slid was set aside, even if lower, since these values are for the unfaulted film. The guest may be lower between the atoms, on top of the face, or where a neighbour has filled the site, none of which is sought here, and nor is any barrier.", "known_errors": ["Our check against measurements, mostly quoted ones, had only lone atoms in pure metals, with no halogen and only two on a lattice site. It added the interstitials' zero-point energies. For the deepest H's energy against the enthalpy of solution in the bulk, in 14 cases (H), rev-vdW-DF2 was off by a mean 0.11 eV (24% of their mean size), and by 21% in the changes between them, which met our mark. The first figure is 42% in RPBE, 52% in BEEF-vdW and 23% in r²SCAN+rVV10. For the face's state against the deepest, beside the enthalpy of segregation, in 15 cases (C, S, Si and H), rev-vdW-DF2 was off by a mean 0.29 eV (23% of their mean size), and by 56% in the changes between them, which missed our mark. The first figure is 25% in RPBE, 25% in BEEF-vdW and 30% in r²SCAN+rVV10. Those on a lattice site were off by 0.70 eV (50%) and 0.75 eV (79%), against measurements that we had marked beforehand as weak.", "In random samples, the differences between a case's states and tops moved by a mean 0.01 eV (1% of their mean size) and at most 0.10 eV, in 174 cases, with two more k-points each way in rev-vdW-DF2. Lone atoms' formation energies then moved by a mean 0.01 eV (1% of their mean size) and at most 0.14 eV, in 171 cases. The Bader charges' grid wasn't tested.", "Our DFT code, a second code with its own datasets, differed on the energies between states and tops by a mean 0.02 eV (1% of their mean size) and at most 0.14 eV, in 122 cases, and in r²SCAN+rVV10 by a mean 0.02 eV (1% of their mean size) and at most 0.15 eV, in 122 cases. It didn't repeat the formation energies.", "On lattice sites, a larger slab moved those differences in rev-vdW-DF2 by a mean 0.11 eV (13% of their mean size) and at most 0.53 eV, in 18 cases, and the formation energies by a mean 0.09 eV (5% of their mean size) and at most 0.59 eV, in 20 cases.", "Between the atoms, a larger slab moved those differences in rev-vdW-DF2 by a mean 0.08 eV (4% of their mean size) and at most 0.37 eV, in 9 cases, and the formation energies by a mean 0.05 eV (4% of their mean size) and at most 0.20 eV, in 9 cases.", "With three times the starts, on the same potential, 1 of 119 states and 1 of 15 tops were new or over 0.05 eV lower."], "sites": [{"site_under_the_outermost_atoms_Å": 0.2, "the_guest_lies": "beside or over the vacancy, rather than in it", "formation_energy_eV": {"rev-vdW-DF2": -0.28, "RPBE": 0.32, "BEEF-vdW": 0.06, "r²SCAN+rVV10": 0.05, "range": "0.60 eV, 338% of their mean size", "signs": "differ"}, "energy_over_that_at_4.2_Å_eV": {"rev-vdW-DF2": -4.25, "RPBE": -4.13, "BEEF-vdW": -4.13, "r²SCAN+rVV10": -4.79, "range": "0.66 eV, 15% of their mean size", "signs": "agree"}, "in_rev-vdW-DF2": {"move_off_the_site_Å": 2.1, "height_over_the_clean_face's_outermost_atoms_Å": 1.7, "nearest_neighbours_Å": {"Ru": [2.67], "Si": [2.75, 2.81]}, "bader_charge_e": 0.14, "largest_move_of_a_film_atom_Å": 0.19, "it_and_its_neighbours_Å": "Sb 0.00 0.00 1.70; Ru -0.69 1.83 -0.13; Si 1.81 1.19 0.01; Si -2.22 -0.22 0.00"}}, {"site_under_the_outermost_atoms_Å": 2.2, "the_guest_lies": "in the site", "formation_energy_eV": {"rev-vdW-DF2": 2.86, "RPBE": 3.41, "BEEF-vdW": 3.13, "r²SCAN+rVV10": 3.59, "range": "0.73 eV, 22% of their mean size", "signs": "agree"}, "energy_over_that_at_4.2_Å_eV": {"rev-vdW-DF2": -1.11, "RPBE": -1.03, "BEEF-vdW": -1.06, "r²SCAN+rVV10": -1.25, "range": "0.22 eV, 20% of their mean size", "signs": "agree"}, "in_rev-vdW-DF2": {"move_off_the_site_Å": 0.3, "height_over_the_clean_face's_outermost_atoms_Å": -1.91, "nearest_neighbours_Å": {"Ru": [2.67, 2.67, 2.91, 2.91, 3.07, 3.07], "Si": [2.7, 2.7, 2.73, 2.73, 2.85, 2.85, 3.02, 3.02]}, "bader_charge_e": 0.31, "largest_move_of_a_film_atom_Å": 0.61, "it_and_its_neighbours_Å": "Sb 0.00 0.00 -1.91; Ru 1.89 0.67 -0.15; Ru -1.89 -0.67 -0.15; Si 1.52 2.22 -2.07; Si -1.52 -2.22 -2.07; Si 2.62 -0.76 -2.07; Si -2.62 0.76 -2.07; Si 0.51 -1.44 -4.31; Si -0.52 1.44 -4.31; Ru 0.98 -2.73 -2.17; Ru -0.98 2.73 -2.17; Si -0.62 1.70 0.50; Si 0.62 -1.70 0.50; Ru 1.92 0.67 -4.21; Ru -1.92 -0.67 -4.21"}}, {"site_under_the_outermost_atoms_Å": 4.2, "the_guest_lies": "in the site", "formation_energy_eV": {"rev-vdW-DF2": 3.97, "RPBE": 4.44, "BEEF-vdW": 4.19, "r²SCAN+rVV10": 4.84, "range": "0.87 eV, 20% of their mean size", "signs": "agree"}, "in_rev-vdW-DF2": {"move_off_the_site_Å": 0.12, "height_over_the_clean_face's_outermost_atoms_Å": -4.12, "nearest_neighbours_Å": {"Si": [2.69, 2.69, 2.72, 2.72, 2.76, 2.76, 2.79, 2.79], "Ru": [2.82, 2.82, 2.91, 2.91, 2.99, 2.99]}, "bader_charge_e": 0.22, "largest_move_of_a_film_atom_Å": 0.31, "it_and_its_neighbours_Å": "Sb 0.00 0.00 -4.12; Si 1.52 2.21 -4.16; Si -1.52 -2.21 -4.16; Si -2.62 0.75 -4.16; Si 2.62 -0.75 -4.16; Si -0.52 1.46 -6.41; Si 0.52 -1.46 -6.41; Si -0.53 1.47 -1.81; Si 0.53 -1.48 -1.81; Ru 1.90 0.67 -2.16; Ru -1.90 -0.67 -2.16; Ru -0.98 2.74 -4.21; Ru 0.98 -2.74 -4.21; Ru -1.95 -0.69 -6.28; Ru 1.95 0.69 -6.28"}}], "doubts": ["Some of these results are doubtful; see the notes after them."], "notes_on_the_results": {"doubts": ["The state at 0.2 Å isn't the lowest that was found. A structure with the guest over 2.4 Å from the site lies 0.37 eV lower, in rev-vdW-DF2 on the structures' mesh, and such structures weren't sought for themselves.", "The state at 2.2 Å isn't the lowest that was found. A structure with one of the film's atoms moved by over 1.5 Å lies 2.37 eV lower, in rev-vdW-DF2 on the structures' mesh, and such structures weren't sought for themselves."]}, "run_times": ["rev-vdW-DF2 single points on a crystal at several volumes in VASP, 2 runs (2 atoms): 370 s each on 16 vCPUs (AMD EPYC).", "RPBE single points on a crystal at several volumes in VASP, 2 runs (2 atoms): 31 to 45 s each on 16 vCPUs (AMD EPYC).", "BEEF-vdW single points on a crystal at several volumes in VASP, 2 runs (2 atoms): 384 to 431 s each on 16 vCPUs (AMD EPYC).", "r²SCAN+rVV10 single points on a crystal at several volumes in VASP, 2 runs (2 atoms): 89 to 132 s each on 16 vCPUs (AMD EPYC).", "a search with the learned potential PET-MAD, 4 runs (72 atoms): 60 to 88 s each on 16 vCPUs (AMD EPYC).", "rev-vdW-DF2 relaxation of a slab in VASP, with the learned potential PET-MAD choosing the steps, 8 runs (72 atoms): 759 to 1,378 s each on 16 vCPUs (AMD EPYC, Intel Xeon).", "rev-vdW-DF2 single point on a slab in VASP, with Bader's charges by critic2, 4 runs (72 atoms): 622 to 917 s each on 16 vCPUs (AMD EPYC, Intel Xeon).", "RPBE, BEEF-vdW and r²SCAN+rVV10 single points on a slab in VASP, 4 runs (72 atoms): 2,927 to 3,893 s each on 16 vCPUs (AMD EPYC, Intel Xeon).", "rev-vdW-DF2 test for spin in VASP, 4 runs (72 atoms): 1,650 to 4,299 s each on 16 vCPUs (AMD EPYC, Intel Xeon).", "rev-vdW-DF2 relaxation of a molecule, and its single points in four functionals, in VASP, 2 runs (2 to 4 atoms): 132 to 213 s each on 16 vCPUs (AMD EPYC)."]}